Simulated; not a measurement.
{"formula": "Ce2OCl3", "space_group": "C2/m", "property": "effective masses", "method": {"name": "r²SCAN+U without spin–orbit coupling or phonons, as the bare bands' conductivity masses, averaged over each edge's carriers at 300 K", "program": "The DFT code and BoltzTraP2 26.3.1"}, "notes": ["A carrier's mass is the harmonic mean over directions.", "The distance to the next band is the least at one k-point, among the states within 0.1 eV of the edge.", "The moments are held in their order, which a real crystal may have lost at 300 K. Another order, even of nearly the same energy, can halve or double a heavy mass.", "Values are capped at 50 mₑ. A heavier mass is only rough, and the interpolation's noise can make it far too light.", "These masses can depend strongly on the U, and with the same U two codes differed by a quarter in one of our tests. Real carriers in such a crystal may hop as small polarons, which are left out.", "Coordinates of k are in the reciprocal axes of the conventional cell.", "The remaining notes are on the crystal's structure and ground state.", "In our tests on UO₂, CeO₂ and CeF₃, the gap in r²SCAN+U was about 1 to 3 eV too narrow (against the measured gaps in Chen and Kaltsoyannis, J. Phys. Chem. C 126, 11426, 2022; Lukens et al., Chemical Science, 2023; and Itoh et al., Journal of Luminescence, 2009).", "r²SCAN+U can choose the wrong magnetic order, or give one to a crystal that really has none."], "caution": "Some of these results are doubtful; see the notes after them.", "values": {"electron_mass_mₑ": "over 50", "electron_masses_by_direction_mₑ": {"along b": "over 50", "at 15° from a": "over 50", "at 15° from the normal to the ab plane": "over 50"}, "electron_density_of_states_mass_mₑ": 37, "effective_density_of_conduction_states_at_300_K_per_cm3": 5.7e+21, "conduction_bottom_at": "zone-boundary point k = (0.5, 0.5, 0)", "distance_to_the_next_conduction_band_of_its_spin_eV": 0.01, "hole_mass_mₑ": 24, "hole_masses_by_direction_mₑ": {"along b": 9.1, "at 8° from c": "over 50", "at 8° from the normal to the bc plane": "over 50"}, "hole_density_of_states_mass_mₑ": 15, "effective_density_of_valence_states_at_300_K_per_cm3": 1.4e+21, "valence_top_at": "zone-boundary point k = (0.5, 0.5, 0)", "distance_to_the_next_valence_band_of_its_spin_eV": 0.93}, "structure": {"cell": {"a": 15.81, "b": 4.109, "c": 10.516, "beta": 117.33}, "sites": [["Ce", "4i", 0.0901, 0, 0.4487], ["Ce", "4i", 0.3678, 0, 0.2093], ["O", "4i", 0.0796, 0, 0.6666], ["Cl", "4i", 0.1622, 0, 0.0107], ["Cl", "4i", 0.2675, 0, 0.3823], ["Cl", "4i", 0.4472, 0, 0.7692]], "relaxed_in": "r²SCAN+U (U = 1 eV on Ce)", "starting_structure": "a calculated one from the Alexandria database"}, "ground_state": {"method": "r²SCAN+U", "program": "dft", "energy_above_hull_meV_per_atom": 2, "magnetic_order": "antiferromagnetic"}, "notes_on_the_results": {"notes": ["Electrons, whose edge lies at the zone-boundary point k = (0.5, 0.5, 0): 120 mₑ along b, 210 at 15° from a and 380 at 15° from the normal to the ab plane, with a harmonic mean of 190. Their density-of-states mass, with all bands and valleys, is 37.3 mₑ. At the edge's own wavevector, the next band of its spin lies 0.04 eV higher. Among the states within 0.1 eV of the edge, that vertical distance falls to about 0.01 eV.", "Holes, whose edge lies at the zone-boundary point k = (0.5, 0.5, 0): 9.13 mₑ along b, 78 at 8° from c and 230 at 8° from the normal to the bc plane, with a harmonic mean of 23.7. Their density-of-states mass, with all bands and valleys, is 14.7 mₑ. At the edge's own wavevector, the next band of its spin lies 1.05 eV lower. Among the states within 0.1 eV of the edge, that vertical distance falls to about 0.93 eV.", "HSE06 puts the conduction bottom at zone-boundary point k = (0, 0, 0.5), so the electrons' masses may differ from these.", "The gap of these bands, 0.80 eV, is well under HSE06's, 1.66, so their edges may be other states than the real ones, or have other shapes.", "The conduction band may be cerium's 4f, which r²SCAN misplaces."], "on_the_method": {"known_error": "We have no test on magnets or on bands as narrow as its electrons' and holes', whose masses depend strongly on the functional and the U, and whose real carriers often hop as small polarons."}}, "run_times": {"this_property": ["r²SCAN+U single point with band energies, 5 runs (12 atoms, 144 k-points, spin-polarised): from 1.8 min (bands at 2 k-points) to 3.9 min (bands at 320 k-points) on 16 vCPUs (AMD EPYC), summing to 13 min.", "BoltzTraP2, band interpolation and Boltzmann transport (12 atoms, 14 bands, 68 irreducible k-points): 6 s on 4 vCPUs (Intel Xeon).", "Together these used 3.6 vCPU-hours."]}}